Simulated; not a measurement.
{"property": "core-level binding energies and their shifts (XPS)", "surface": "Si₀.₅Ge₀.₅(100)-(2×1), with one H on each dimer atom", "species": "What this step leaves on the surface.", "step": "Ligand exchange on a hydrogen-ended face, on Si₀.₅Ge₀.₅(100)-(2×1), with one H on each dimer atom: InMe₃ binds at Si–H and loses Me as CH₄", "equation": "Si–H* + InMe₃ → Si–InMe₂* + CH₄", "notation": "A star marks what is bound to the surface. Me is methyl.", "molecules": ["InMe₃, trimethylindium (TMIn)", "CH₄, methane"], "structure_from": "r²SCAN+rVV10 in our DFT code relaxed it, after a search with a learned potential. In that functional the step's energy is -1.26 eV, where a negative one is downhill. That doesn't show that the step occurs, and the product may have lower forms.", "series": ["Core levels after a step on several surfaces: InMe₃ binds at X–H and loses Me as CH₄, changing the surface", "Core levels after a step on Si₀.₅Ge₀.₅(100)-(2×1), with one H on each dimer atom: MMe₃ binds at Si–H and loses Me as CH₄, changing the central atom M"], "slab": "The slab was cut from the bulk crystal, with 7 atomic layers and an H-capped back. The lowest 2 layers and their H are held. Here its cell has 28 Si, 28 Ge, 29 H, In and 2 C in all, on 1.22 nm², which makes 0.82 of the added species per nm². The alloy is one random arrangement, with each layer half Ge and every dimer Si–Ge, whereas Ge gathers at a real face.", "definition": "A binding energy is the energy that takes one electron out of that atom's core shell, with the other electrons relaxed and the nuclei held, as in the main line of an X-ray photoelectron spectrum (XPS). It counts from the clean face's vacuum level, with the substrate's own lines held where they are on the clean face, as spectra are aligned in practice. A measured spectrum counts from the sample's Fermi level, and so lies several eV lower, so it's the distances between the lines here, the substrate's included, that compare with one. A shift is this line less the other, so that a positive one is a higher binding energy. Its initial-state part is the change in the depth of the shell's Kohn–Sham level without a hole, and its final-state part is the rest, which is negative where the hole is better screened. Satellites, multiplets and vibrations are left out.", "method": "Plane-wave PAW DFT in VASP 6.6.1, in r²SCAN, HSE06 and PBEsol, all on that one structure, with a cutoff of 450 eV, real-space projectors, Gaussian smearing of 0.05 eV, a shifted 2×2 mesh, and the Coulomb kernel cut off across the vacuum. The PAW files are Si_GW, Ge_d, H, In_d and C. Each energy is the difference of two self-consistent total energies, with and without the hole (ΔSCF). The hole is spherical and has no spin, and the rest of the core is frozen. The runs have no spin. The electron leaves the slab. Our own classical correction turns the thin slab, with a hole in every cell, into a thick solid with one hole. It treats the hole as a charge in a layered dielectric (after Komsa and Pasquarello, Phys. Rev. Lett. 110, 095505, 2013), whose permittivity is the slab's own answer to a field in r²SCAN. With a hole the bands' fillings are held, with few or no empty bands, so VASP's warnings of too few bands and of their order are expected. The energy is minimised until a step gains under 3 meV, or for at most 16 steps (twice, if those still gain over 30), in PBEsol from the ground state's orbitals, and then in each other functional from the last one's. That aims at the state which grows out of the ground state, though where the hole pulls an empty level down, electrons can drift into it. Ge's 3d shell is in the valence, so a hole in its 3p shell stands in for one in 3d. HSE06 took one point of that mesh, plus r²SCAN's change from there to the whole mesh. Charges are Bader's, from critic2, and count the hole's own. They're only a rough guide to a shift, since a hole makes its atom's basin swell, and the border between two atoms of one element moves easily. So a species' gain of Bader electrons overstates what the hole draws from the slab, most of all where its atom is bonded to the surface. A bond here is a distance within about 0.4 Å of the sum of two covalent radii.", "scale": "The calculation gives only differences, so each functional is made to match one measured line of each element, which no shift depends on: In 3d5/2 at 443.9 eV from the Fermi level in indium (as given by the X-Ray Data Booklet), with HSE06 made to match r²SCAN on InMe3 gas instead; C 1s at 290.84 eV in CH4 gas (as given by Wang and Chong, 2025); Si 2p3/2 at 107.1 eV in SiH4 gas (our estimate from the 107.3 eV that Ozaki et al., 2016 give for Si 2p, which we take for the doublet's centre); Ge 3d5/2 at 36.85 eV in GeH4 gas (our estimate from the unresolved doublet's 36.9 eV in Perry and Jolly, 1973, on a later calibration). ", "known_errors": "Our lab check was on bare and ended faces of Si, Ge, diamond and SiC, small organic molecules on Si and Ge, and bare III–V faces. r²SCAN missed 31 measured shifts between two lines of one element in one sample by 0.12 eV on average, or 25% of their mean size (HSE06 by 0.12 eV and PBEsol by 0.14 eV), and by 0.6 at most, and had the right sign in 24 of the 25 of 0.2 eV or more. It missed 6 distances between lines of unlike elements by 0.17 eV on average, or 0.06% (HSE06 by 0.16 eV and PBEsol by 0.24 eV), and by 0.3 at most. In a change of those from one species or surface to another it missed by 0.23 eV, or 25% of the changes' mean size. That met our own marks. It had no case like this one, with such a species on this sort of substrate, so these values' errors may be larger. The scale of In is set in a metallic crystal, and carries over to other materials less well. On such scales r²SCAN's binding energies of gases were off from measurements by -0.1 to +0.1 eV for Sn, -1.2 to -0.3 eV for Ti, -1.1 to -0.3 eV for Cr, +0.3 to +0.4 eV for Fe and +0.2 to +0.9 eV for Co (at most 0.3%), and no other element was tested. A distance between such a line and another element's has that error too, and shifts between like compounds should be surer. On the molecules by which we chose the PAW files, r²SCAN's shifts differed on average from those of all-electron PySCF, whose whole core relaxes, by 0.04 eV for In (2%; 3 molecules; 0.08 eV in the final-state part alone), 0.05 eV for C (1%; 10 molecules; 0.03 eV in the final-state part alone), 0.18 eV for Si (7%; 6 molecules; 0.11 eV in the final-state part alone) and 0.04 eV for Ge (1%; 5 molecules; 0.10 eV in the final-state part alone). In tests on a few insulators and semiconductors, a line moved by 0.03 eV on average and 0.16 at most with the holes twice as far apart, at the same coverage (21 holes, in PBEsol); by 0.03 eV on average and 0.10 at most with a thicker slab (9 holes, in PBEsol); by 0.01 eV on average and 0.08 at most with a finer k-mesh (15 holes, in PBEsol); by 0.03 eV on average and 0.13 at most with a cutoff of 600 eV and exact projectors (9 holes, in r²SCAN). Between our thin slabs of one compound, the distance of the substrate's own lines from each other varies by up to about 0.4 eV (0.7 in SrTiO₃). No shift of a surface species from a free molecule was checked against measurements, and such a one also has the error of the face's vacuum level. The lines are for this coverage, and include the field of the species in the other cells. In three PBEsol tests outside metals, a quarter of the coverage moved a line by 0.14 to 0.37 eV, or 14 to 27% of the species' change to the vacuum level. A line also depends on its structure: bonds 0.02 Å shorter moved one molecule's Hf 4f by 0.22 eV.", "substrate": {"about": "Its own lines are of a hole on one atom near the clean slab's middle, which is only 4 Å under its outermost atoms, moved by their initial-state shifts to the mean of that element's atoms there.", "binding_energy_eV": {"Si 2p3/2": {"r²SCAN": 103.95, "HSE06": 104.0, "PBEsol": 104.08}, "Ge 3d5/2": {"r²SCAN": 33.63, "HSE06": 33.68, "PBEsol": 33.69}}, "standard_deviation_of_those_atoms'_levels_in_r²SCAN_eV": {"Si": 0.18, "Ge": 0.12}, "electronic_permittivity_in_the_slab's_middle_in_r²SCAN": 12.5, "change_of_the_vacuum_level_from_the_clean_face's_in_r²SCAN_eV": -0.25}, "lines": [{"line": "In 3d5/2", "atom": "In1", "which_is": "In in C2H6In, bonded to 2 C, and to Si of the surface", "atoms_like_it_with_itself": 1, "bond_lengths_ang": {"C": [2.16, 2.17], "surface Si": [2.61]}, "height_over_the_clean_face's_outermost_heavy_atom_ang": 2.0, "binding_energy_eV": {"r²SCAN": 449.15, "HSE06": 449.17, "PBEsol": 449.09}, "shifts": [{"from": "free InMe3's In bonded to 3 C", "eV": {"r²SCAN": -1.35, "HSE06": -1.32, "PBEsol": -1.42}, "initial-state_part_in_r²SCAN_eV": 0.74, "final-state_part_in_r²SCAN_eV": -2.09}], "in_r²SCAN": {"bader_charge_without_and_with_the_hole_e": [0.97, 1.14], "species'_gain_of_bader_electrons_with_the_hole": 0.55, "correction_for_the_hole's_images_already_included_eV": 2.64}}, {"line": "C 1s", "atom": "C2", "which_is": "C in C2H6In, bonded to 3 H and In", "atoms_like_it_with_itself": 2, "bond_lengths_ang": {"H": [1.09, 1.09, 1.09], "In": [2.17]}, "height_over_the_clean_face's_outermost_heavy_atom_ang": 2.7, "binding_energy_eV": {"r²SCAN": 288.13, "HSE06": 288.17, "PBEsol": 288.21}, "shifts": [{"from": "free InMe3's C bonded to 3 H and In", "eV": {"r²SCAN": -1.22, "HSE06": -1.22, "PBEsol": -1.26}, "initial-state_part_in_r²SCAN_eV": 0.45, "final-state_part_in_r²SCAN_eV": -1.67}], "in_r²SCAN": {"bader_charge_without_and_with_the_hole_e": [-0.43, -1.18], "species'_gain_of_bader_electrons_with_the_hole": 0.31, "correction_for_the_hole's_images_already_included_eV": 2.82}}, {"line": "Si 2p3/2", "atom": "Si3", "which_is": "surface Si bonded to 2 Si and Ge, and to In of the species", "atoms_like_it_with_itself": 1, "bond_lengths_ang": {"Si": [2.35, 2.36], "Ge": [2.48], "species In": [2.61]}, "height_over_the_clean_face's_outermost_heavy_atom_ang": 0.0, "binding_energy_eV": {"r²SCAN": 103.73, "HSE06": 103.8, "PBEsol": 103.9}, "shifts": [{"from": "the substrate's own line", "eV": {"r²SCAN": -0.22, "HSE06": -0.2, "PBEsol": -0.19}, "initial-state_part_in_r²SCAN_eV": -0.27, "final-state_part_in_r²SCAN_eV": 0.05}], "in_r²SCAN": {"bader_charge_without_and_with_the_hole_e": [0.03, -1.12], "correction_for_the_hole's_images_already_included_eV": 2.4}}], "agreement_of_the_functionals": {"shifts_whose_sign_they_agree_on": 3, "shifts_whose_sign_they_disagree_on": 0, "their_mean_span": "0.06 eV, or 6% of the shifts' mean size"}, "clean_face's_top_atoms'_binding_energies_in_r²SCAN_eV": ["Si bonded to H and 3 Ge, 0.0 Å deep: 104.17", "Si bonded to H, Si and 2 Ge, 0.1 Å deep: 104.14", "Si bonded to H, 2 Si and Ge, 0.1 Å deep: 104.13", "Si bonded to Si and 3 Ge, 1.3 Å deep: 103.95"], "structure": {"about": "In Å, with z along the outward normal. The atoms with lines are numbered, and the rest of the species and the slab's nearest atoms follow.", "cell_ang": [[11.067, 0.0, 0.0], [0.0, 11.067, 0.0], [0.0, 0.0, 23.0]], "atoms": ["In1 0.00 0.00 0.00", "C2 -1.87 -0.83 0.70", "Si3 1.13 -1.16 -2.04", "C 0.82 1.84 0.79", "H 0.11 2.30 1.48", "H 1.03 2.53 -0.03", "H 1.76 1.64 1.32", "H -1.70 -1.78 1.22", "H -2.37 -0.13 1.38", "H -2.53 -1.03 -0.15", "Si -0.59 -2.18 -3.28", "Si 2.12 0.54 -3.37", "Ge 2.90 -2.89 -2.02", "H 0.46 -6.13 -0.64", "H 3.51 1.78 -0.60", "H 6.00 -0.68 -0.67", "H -2.02 -3.65 -0.64", "H -2.19 2.23 -0.58", "H 3.32 -3.25 -0.59", "Si 5.66 -0.27 -2.07", "Si 0.12 -5.74 -2.04"]}, "run_times": ["the ground state of a slab in VASP, in PBEsol and then r²SCAN, with its answer to a field (88 atoms): 735 s on 16 vCPUs (AMD EPYC).", "the ground state of a slab in VASP, in PBEsol and then r²SCAN and then HSE06 (88 atoms): 949 s on 16 vCPUs (Intel Xeon).", "a core hole of a slab in VASP, in PBEsol and then r²SCAN, 3 runs (88 atoms): 329 to 488 s each on 16 vCPUs (AMD EPYC, Intel Xeon).", "a core hole of a slab in VASP, in PBEsol and then r²SCAN and then HSE06, 3 runs (88 atoms): 784 to 820 s each on 16 vCPUs (AMD EPYC, Intel Xeon)."]}